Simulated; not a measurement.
{"formula": "In2S3", "space_group": "R-3c", "property": "point defect", "of": {"defect": "S vacancy"}, "method": {"name": "HSE06 supercell at one k-point, with the atoms held where r²SCAN left them after a search in PBEsol, and corrected for its size", "program": "VASP 6.6.1, with our DFT code for the band gap and the permittivities, and pydefect 0.10.1 for the correction", "known_error": "Seven anion vacancies' levels were 0.5 eV from measured ones on average."}, "notes": ["Charges from +2 to −4 were calculated, in a supercell of 50 atoms whose images lie 9.6 Å apart. There, at one mean-value k-point, away from Γ, VASP relaxed 20 defect structures with PBEsol, and then, with r²SCAN, the best at each charge that the defect held. A relaxation stops, often at its first step in the second functional, once it is predicted to gain under 4 meV more in the first or 8 meV in the second, and that gain is counted. One that runs out of steps may have up to 50 meV left. The size correction (after Kumagai and Oba) uses a static permittivity of 17 to 22 by axis.", "A shallow level's depth isn't the hybrid's own, since the model takes its mass and permittivity from the study in r²SCAN.", "The remaining notes are on the crystal's structure and ground state.", "The measured crystal that matches it was made under high pressure, and may be only metastable at normal pressure.", "A real form can lie above another if it is made at high pressure or temperature. DFT can also misrank two forms, as r²SCAN puts rutile above anatase, and hcp Co above bcc."], "values": {"host_band_gap_eV": 1.39, "stable_charges": [2, 1, 0], "transition_levels": [{"charges": "+2/+1", "above_valence_band_eV": 1.37, "below_conduction_band_eV": 0.02, "kind": "shallow donor"}, {"charges": "+1/0", "above_valence_band_eV": 1.39, "below_conduction_band_eV": 0.0, "kind": "shallow donor"}]}, "structure": {"cell": {"a": 6.6, "c": 17.729}, "sites": [["In", "12c", 0, 0, 0.1456], ["S", "18e", 0.2996, 0, 0.25]], "relaxed_in": "r²SCAN", "starting_structure": "a measured one from the Crystallography Open Database"}, "ground_state": {"method": "r²SCAN", "program": "our DFT code", "energy_above_hull_meV_per_atom": 21, "magnetic_order": "none"}, "notes_on_the_results": {"notes": ["VASP then ran HSE06 on two of the defect's structures and on the perfect cell, with the atoms held. Those are the states that were stable in r²SCAN or might become so, and the hybrid hasn't tested any other charge. The valence-band top is the perfect cell's highest level, moved by r²SCAN's step from its k-point to the true top, and the gap of 1.4 eV is HSE06's by our DFT code.", "As the Fermi level rises through the gap, the defect's charge goes from +2 to +1, then 0. (+2/+1) is shallow: no deeper state of its electron was found, and a hydrogen-like model with a calculated band mass of 0.12 free-electron masses binds it by roughly 0.018 eV. (+1/0) is shallow: no deeper state of its electron was found, and a hydrogen-like model with a calculated band mass of 0.12 free-electron masses binds it by under 0.01 eV. No negative state was found to be stable in the gap.", "Counting from the valence-band top, the study from r²SCAN's energies, in the same gap, has (+2/+1) shallow, about 0.018 eV from the conduction-band bottom by a hydrogen-like model; (+1/0) shallow, under 0.01 eV from the conduction-band bottom by a hydrogen-like model.", "At a charge of +2, its 4 nearest In (at first 2.57 to 2.71 Å away) move about 0.3 Å outwards.", "The remaining notes are on the crystal's structure and ground state.", "The crystal lies 21 meV per atom above another structure of this formula, a measured one (COD 4000813) in space group I4_1/amd.", "At its size, the gap in r²SCAN is typically 20 to 40% too narrow, by our tests, and can be under half the real one."]}, "run_times": {"this_property": ["Our DFT code, r²SCAN single point (10 atoms, 50 k-points): 3 s on 4 vCPUs (AMD EPYC 9R45).", "Our DFT code, HSE06 single point with band energies (10 atoms, 4×4×4 k-mesh, bands at 2 k-points): 26 s on 16 vCPUs (AMD EPYC).", "Our DFT code, r²SCAN single point with band energies (10 atoms, 108 k-points, bands at 4 k-points): 4 s on 4 vCPUs (AMD EPYC 9R45).", "Our DFT code, r²SCAN DFPT Γ-point phonons, permittivity and Born charges with their ground state (10 atoms, 100 k-points, 8×8×8 k-mesh for the density and further k-points of its own for the field's response): 2.5 min on 4 vCPUs (Intel Xeon 6975P-C).", "pydefect, finite-size charge corrections, 26 runs: 1 to 3 s each on 4 vCPUs (AMD EPYC), summing to 55 s.", "Its runs, timed or not, include those on the perfect crystal, and the semilocal search for the defect's structures."]}}